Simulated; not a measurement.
{"formula": "CrMnPd4Ga2", "space_group": "P4/mmm", "property": "magnetic ground state among collinear orders", "method": {"name": "r²SCAN", "program": "dft", "known_error": "On metals of V to Ni other than oxides and halides in our tests, it told rightly whether a magnet has a net moment or is an antiferromagnet in 82 of 96, made strong magnets' net moments 14% too large on average, and gave moments to 13 of 22 that have no magnetic order. Its competing phases and elements may have used any of our builds. Put on one zero, their energies agreed within 0.13 meV per atom in nine of ten, but about one magnetic run in fifty ended in another state."}, "notes": ["The moments are spins alone, and a site's is that within a sphere whose radius is about 0.4 of its atom's shortest bond.", "A label such as Ga1 counts that element's sites, in the structure's order.", "The polarisation is averaged over about 0.1 eV.", "Moments that are too large can reverse the polarisation's sign, as they do in iron.", "r²SCAN puts the magnetic metals Cr, Fe and Co too low in energy beside many of their compounds, so one that has been made can seem unstable, most of all where that element is among its competing phases.", "In our tests r²SCAN made most magnetic metals' net moments too large, a few by over half. A weak moment can be several times too large, and even a large one may not be real."], "caution": "Some of these results are doubtful; see the notes after them.", "structure": {"cell": {"a": 4.045, "c": 7.129}, "sites": [["Cr", "1a", 0, 0, 0], ["Mn", "1d", 0.5, 0.5, 0.5], ["Pd", "4i", 0, 0.5, 0.2534], ["Ga", "1b", 0, 0, 0.5], ["Ga", "1c", 0.5, 0.5, 0]], "relaxed_in": "r²SCAN", "starting_structure": "a calculated one from the Open Quantum Materials Database"}, "values": {"magnetic_order": "ferrimagnetic", "kind_of_order_is_decided_in_this_method": true, "net_moment_μB_per_formula_unit": 0.39, "magnetisation_T": 0.039, "site_moments_μB": {"Cr": -3.55, "Mn": 4.09, "Ga1": -0.05, "Ga2": 0.05}, "spin_polarisation_at_fermi_level_percent": 6, "list_of_orders": [{"order": "the ground state's order (spins opposed in none of the Cr–Cr pairs at 4.05 Å, all of the Cr–Mn pairs at 4.57 Å and none of the Cr–Cr pairs at 7.13 Å)", "energy_meV_per_magnetic_atom": -80}, {"order": "spins opposed in half of the Cr–Cr pairs at 4.05 Å, half of the Cr–Mn pairs at 4.57 Å and all of the Cr–Cr pairs at 7.13 Å", "energy_meV_per_magnetic_atom": -33}, {"order": "spins opposed in none of the Cr–Cr pairs at 4.05 Å, half of the Cr–Mn pairs at 4.57 Å and all of the Cr–Cr pairs at 7.13 Å", "energy_meV_per_magnetic_atom": -26}, {"order": "spins opposed in all of the Cr–Cr pairs at 4.05 Å, half of the Cr–Mn pairs at 4.57 Å and none of the Cr–Cr pairs at 7.13 Å", "energy_meV_per_magnetic_atom": -24}, {"order": "parallel spins", "energy_meV_per_magnetic_atom": 0}]}, "ground_state": {"method": "r²SCAN", "program": "dft", "energy_above_hull_meV_per_atom": 25}, "notes_on_the_results": {"notes": ["By their coarse meshes of k-points, the list's energies can be several meV off.", "The crystal's relaxation moved far from the starting structure.", "Spins are parallel out to 4.05 Å, and opposed in all of the Cr–Mn pairs at 4.57 Å and in none of the Cr–Cr pairs at 5.72 Å.", "This is the lowest state found from 20 collinear starts. The list's distances and energies, per Cr or Mn atom, are from rougher runs with fewer k-points, on one structure close to the final one. With the two compared states relaxed and with the full k-points, this state lies 82 meV per Cr or Mn atom below parallel spins. The list leaves out further states, from +13.0 up."]}}